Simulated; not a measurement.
{"formula": "Ba3Ga2Si4", "space_group": "C2/m", "property": "relaxed structure and formation energy", "method": {"name": "r²SCAN", "program": "dft", "known_error": "On alloys and other crystals with few anions or none in our tests, it missed measured formation enthalpies by 0.05 eV per atom and volumes by 1.5% on average. Its competing phases and elements may have used one too. Put on one zero, their energies agreed within 0.13 meV per atom in nine of ten, but about one magnetic run in fifty ended in another state."}, "notes": ["The hull is built from a list of measured and predicted phases of these elements, in the same method. Most of those were relaxed by a learned potential and then loosely by DFT, which in a few left the potential's cell as it was.", "The states at the Fermi level are averaged over about 0.1 eV.", "A label such as Ba1 counts that element's sites, in the structure's order.", "The formation energy is relative to bcc Ba, α-Ga and diamond Si.", "Our list of phases has no other structure of this formula, so none was compared."], "structure": {"cell": {"a": 12.58, "b": 4.211, "c": 8.867, "beta": 89.5}, "sites": [["Ba", "2a", 0, 0, 0], ["Ba", "4i", 0.3339, 0, 0.3298], ["Ga", "4i", 0.392, 0, 0.7233], ["Si", "4i", 0.0609, 0, 0.3964], ["Si", "4i", 0.2814, 0, 0.9504]], "relaxed_in": "r²SCAN", "before_relaxation": {"source": "a calculated one from the Alexandria database", "space_group": "C2/m", "cell": {"a": 12.592, "b": 4.24, "c": 8.923, "beta": 90.37}, "sites": [["Ba", "2a", 0, 0, 0], ["Ba", "4i", 0.3341, 0, 0.3303], ["Ga", "4i", 0.3895, 0, 0.7217], ["Si", "4i", 0.0579, 0, 0.3944], ["Si", "4i", 0.2823, 0, 0.9517]]}}, "values": {"formation_energy_eV_per_atom": -0.512, "energy_above_hull_meV_per_atom": 10, "cohesive_energy_eV_per_atom": 3.9, "band_gap_eV": 0.0, "states_at_fermi_level_per_eV_per_atom": 0.38, "unenhanced_sommerfeld_coefficient_mJ_per_K2_per_mol_of_atoms": 0.9, "density_g_per_cm3": 4.69, "volume_Å3_per_atom": 26.1, "magnetic_order": "none", "dimensions_of_bonding": 3, "is_polar": false, "nearest_neighbours_Å": {"Si–Si": 2.38, "Ga–Si": 2.43, "Ba–Si": 3.43}, "neighbours": {"Ba1": "8 Si (4 at 3.49, 2 at 3.56 and 2 at 3.60 Å), 4 Ga at 3.52 Å and 6 Ba (4 at 4.15 and 2 at 4.21 Å)", "Ba2": "8 Si at 3.43 to 3.60 Å, 4 Ga (1 at 3.48 and 3 at 3.57 Å) and 6 Ba (2 at 4.15, 2 at 4.21 and 2 at 4.23 Å)", "Ga": "3 Si (2 at 2.43 and 1 at 2.44 Å) and 6 Ba (1 at 3.48, 2 at 3.52 and 3 at 3.57 Å)", "Si1": "1 Si at 2.38 Å, 2 Ga at 2.43 Å and 6 Ba (3 at 3.48 and 3 at 3.60 Å)", "Si2": "2 Si at 2.41 Å, 1 Ga at 2.44 Å and 6 Ba at 3.43 to 3.57 Å"}, "lowest_mixture_of_other_formulas": [{"formula": "BaGaSi", "space_group": "P-6m2", "share_of_atoms": 0.667, "formation_energy_eV_per_atom": -0.555, "structure_is_from": "the Materials Project"}, {"formula": "BaSi2", "space_group": "Pnma", "share_of_atoms": 0.333, "formation_energy_eV_per_atom": -0.456, "structure_is_from": "the Materials Project"}], "energy_above_that_mixture_meV_per_atom": 10}, "notes_on_the_results": {"notes": ["DFT reaches this structure both by itself and after a learned potential has taken the relaxation's first steps. No distortion of lower symmetry was looked for, except any that an order of spins or orbitals brings, so the crystal may be unstable against one.", "No lower state came from starting with parallel or opposed spins."]}, "run_times": {"relaxation_and_ground_state": ["The learned potential PET-MAD, first guess at the structure, which DFT may not use (9 atoms): 12 s on 4 vCPUs (AMD EPYC).", "r²SCAN single point, 4 runs (9 atoms): from 9 s (160 k-points, light settings) to 14 s (48 k-points, spin-polarised) on 4 vCPUs (AMD EPYC), summing to 45 s.", "r²SCAN single point, 9 runs: from 7 s to 20 s (both of those: 9 atoms, 144 k-points, spin-polarised, light settings) on 16 vCPUs (AMD EPYC), summing to 96 s.", "r²SCAN relaxation (9 atoms, 162 k-points, 9 steps): 21 s on 16 vCPUs (AMD EPYC).", "r²SCAN relaxation (9 atoms, 60 k-points, 4 steps): 18 s on 4 vCPUs (AMD EPYC).", "r²SCAN single point with band energies (9 atoms, 240 k-points, bands at 277 k-points): 19 s on 16 vCPUs (AMD EPYC).", "Together these used 41 vCPU-minutes."]}}